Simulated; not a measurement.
{"conductor": "Cu (fcc)", "grain_boundary": "asymmetric 41.0° boundary (1 -11 7)/(3 -3 1) (Σ57)", "series": ["Asymmetric high-angle grain boundaries in Cu (fcc)", "The asymmetric 41.0° boundary (1 -11 7)/(3 -3 1) (Σ57) in cubic conductors"], "method_of_the_energies": "Plane-wave PAW DFT in our DFT code, at 0 K, without vibrations or spin–orbit coupling. The periodic cell has 222 atoms, and two boundaries about 15 Å apart, which an inversion makes alike. r²SCAN relaxed its atoms (to 0.015 eV/Å, on a coarser mesh, and without the program's test for saddles) and its third vector. The energies are single points on a mesh of 112 k-points in the whole zone, in 2 layers along the normal, with a Gaussian smearing of 0.15 eV extrapolated to none, and with the search for lower electronic states on. Those in PBEsol and RPBE are on r²SCAN's structures, scaled evenly to each method's own bulk volume. The plane waves fade out smoothly around 450 eV in r²SCAN, 450 eV in PBEsol and 450 eV in RPBE. The boundary's energy is the excess over the perfect crystal, on the same k-points in the plane, so that much of their error cancels.", "method_of_the_resistance": "Landauer transmission at zero bias between two semi-infinite perfect crystals, from plane-wave PAW DFT in our DFT code, in r²SCAN, PBEsol and LAK (the meta-GGA of Lebeda, Aschebrock and Kümmel), all on one structure. The junction's potential comes from a slab of 330 atoms, with about 15 Å or more of each crystal, k-points that span 38 Å or more, a Gaussian smearing of 0.1 eV and no search for lower electronic states. Each crystal's potential comes from a bulk run of its own. The plane waves fade out smoothly around 450 eV in r²SCAN, 360 eV in PBEsol and 570 eV in LAK. The conductance per area, G, is averaged over the electrons' energies at 300 K, with the atoms at rest, and is summed over 62 inequivalent k-points in r²SCAN, on a fixed mesh of 12×10. With G₁ and G₂ the perfect crystals' ballistic conductances, the specific resistance is 1/G − (1/G₁ + 1/G₂)/2, a formula that takes the arriving electrons' directions to be randomised. 1 fΩ m² is 10⁻¹⁵ Ω m². The junction is one boundary of the periodic cell, cut midway to the next on each side, and not relaxed again. The program's second, refined self-consistent run was left out.", "structure_found_by": "Learned potentials only proposed the structures. 2 independent searches, and one more from their best, made 1,779 trials on the learned NEP89 and PET-MAD-XS, many with annealing, that varied the grains' slide and the boundary's number of atoms. The learned PET-MAD ranked the best. r²SCAN relaxed 5 candidates, and this is the lowest that ended soundly, as the relaxation's mesh ranked them. No larger repeat was tried, and the search kept the boundary to a layer about 10 Å thick.", "tests": "These tests began from our usual meshes, which have a single layer of k-points along the normal. We tested one randomly drawn high-angle boundary in each of nine conductors, in r²SCAN. Grains about 1.7 times as thick changed the energy by at most 3%. Outside MoSi2, they changed the resistance by 4% in Cu and by under 2% in the rest. In six, 18 Å of each crystal in place of 11, and a finer sum over k-points, each changed the resistance by under 1%. MoSi2's changed by 7% with a longer slab and by 2% with a finer sum. Searches twice as long, from other seeds, changed the energy by at most 1.9% for eight boundaries in elemental metals and eight in compounds, but two of their resistances by 5 and 9%. For one boundary each in CoAl, RhAl, IrAl, NiSi and NiSi2, 22 Å of each crystal in place of 15 changed the resistance by at most 0.4%, though a crystal's potential had strayed by up to 0.5 eV. On 15 ordered grain boundaries in 11 conductors, 25 Å of each crystal in the slab changed the resistance by at most 0.5%. As a second code, SIESTA with TBtrans repeated 21 of our smaller general boundaries and faults in PBEsol, on the same structures and by the same formula. Of those, 9 had guests, and all were drawn at random. Our DFT code's whole resistance differed from SIESTA's by a median 0.9%, and by at most 19%.", "lab_check": "This method missed its lab check. As a share of what measured polycrystals show for each boundary crossed, which is itself uncertain by up to twofold, the median resistance of three to five clean general boundaries was about 110% in Al, 30% in Cu and 30% in Ni. Against less certain measurements it was about 110% in Ag, 50% in Au and 90% in Mo. In Zn the search gave too few boundaries to compare. Earlier studies by this method missed too, as real boundaries in bulk metals resisted more than the calculated ones. These energies haven't been compared with measurements.", "geometry": {"chosen": "At random, from the boundaries with unlike planes on the two sides that fit a small periodic cell, are turned by over 15° and lie over 10° from a symmetric one, leaving out those near Σ3 to Σ11. It stands for a general boundary, but isn't a draw from a real film's.", "lower grain": {"plane": "(1 -11 7)", "along_x": "[4 1 1]"}, "upper grain": {"plane": "(3 -3 1)", "along_x": "[1 1 0]"}, "disorientation_deg": 41.0, "that_smallest_equivalent_rotation's_axis_from_the_boundary's_normal_deg": 90, "sigma": 57, "largest_strain_of_either_grain_in_the_plane_percent": 0.0, "r²SCAN_lattice_constants_A": [3.576, 3.576, 3.576]}, "doubts": ["Some of these results are doubtful; see the notes after them."], "energy_J_m2": {"r²SCAN": 0.98, "PBEsol": 1.02, "RPBE": 0.79}, "resistance": {"r²SCAN": {"specific_resistance_fOhm_m2": 0.194, "conductance_per_fOhm_m2": 0.9461, "perfect_crystal's_ballistic_conductance_per_fOhm_m2": {"lower grain": 1.17, "upper grain": 1.15}, "percent_of_channels_reflected": {"lower grain": 18.9, "upper grain": 17.8}, "percent_that_must_reflect_for_want_of_a_channel_at_the_same_wavevector_of_this_cell": {"lower grain": 4.0, "upper grain": 3.0}, "change_in_the_resistance_on_every_other_k_point_percent": -2.4}, "PBEsol": {"specific_resistance_fOhm_m2": 0.192, "conductance_per_fOhm_m2": 0.9486, "perfect_crystal's_ballistic_conductance_per_fOhm_m2": {"lower grain": 1.17, "upper grain": 1.15}, "percent_of_channels_reflected": {"lower grain": 18.7, "upper grain": 17.6}, "percent_that_must_reflect_for_want_of_a_channel_at_the_same_wavevector_of_this_cell": {"lower grain": 4.0, "upper grain": 3.0}, "change_in_the_resistance_on_every_other_k_point_percent": -1.7}, "LAK": {"specific_resistance_fOhm_m2": 0.199, "conductance_per_fOhm_m2": 0.9387, "perfect_crystal's_ballistic_conductance_per_fOhm_m2": {"lower grain": 1.16, "upper grain": 1.15}, "percent_of_channels_reflected": {"lower grain": 19.2, "upper grain": 18.1}, "percent_that_must_reflect_for_want_of_a_channel_at_the_same_wavevector_of_this_cell": {"lower grain": 4.0, "upper grain": 3.0}, "change_in_the_resistance_on_every_other_k_point_percent": -0.9}}, "its_range_across_methods_as_percent_of_their_mean": 3.8, "resistivity_that_one_such_boundary_across_a_line_every_10_nm_would_add_uOhm_cm": {"r²SCAN": 1.94, "PBEsol": 1.92, "LAK": 1.99}, "resistance_over_that_of_a_wall_that_scatters_every_electron_at_random": {"r²SCAN": 0.22, "PBEsol": 0.22, "LAK": 0.23}, "the_boundary": {"about": "In r²SCAN, against the perfect crystal with as many atoms. An atom is disturbed if its dozen or so nearest neighbours lie, as a root mean square, over 0.25 Å from their places on either side.", "repeat's_area_A2": 83.6, "excess_volume_A3_per_A2": 0.28, "disturbed_atoms_per_nm2": 38.3, "thickness_of_their_layer_A": 4.7, "change_in_pairs_within_3.05_A_per_nm2": {"Cu–Cu": -16.7}, "shortest_distances_A": {"Cu–Cu": {"here": 2.28, "in_the_bulk": 2.53}}, "roomiest_hole's_distance_to_its_atoms_A": {"here": 1.96, "in_the_bulk": 1.79}}, "structure": {"repeat_in_the_plane_A": [[7.5851, 0.0, 0.0], [0.0, 11.0209, 0.0]], "lower_crystal": {"fills_the_heights_below_A": -0.137, "vectors_A": [[3.7926, 5.5104, 0.0], [-3.7926, 5.5104, 0.0], [-0.4214, 4.3504, 0.2734]], "atoms_A": [["Cu", 5.689, 2.755, 0.0]]}, "atoms_between_A": [["Cu", 5.689, 2.755, 0.0], ["Cu", 1.896, 8.266, 0.0], ["Cu", 1.47, 1.589, 0.23], ["Cu", 5.263, 7.099, 0.23], ["Cu", 4.85, 0.433, 0.565], ["Cu", 1.057, 5.944, 0.565], ["Cu", 4.424, 4.791, 0.825], ["Cu", 0.631, 10.302, 0.825], ["Cu", 3.998, 9.133, 1.076], ["Cu", 0.206, 3.622, 1.076], ["Cu", 3.598, 2.469, 1.38], ["Cu", 7.39, 7.98, 1.38], ["Cu", 3.145, 6.818, 1.655], ["Cu", 6.938, 1.307, 1.655], ["Cu", 2.745, 0.144, 1.897], ["Cu", 6.538, 5.654, 1.897], ["Cu", 6.111, 10.007, 2.236], ["Cu", 2.318, 4.497, 2.236], ["Cu", 5.691, 3.351, 2.473], ["Cu", 1.899, 8.862, 2.473], ["Cu", 1.481, 2.139, 2.638], ["Cu", 5.274, 7.65, 2.638], ["Cu", 4.84, 1.028, 3.045], ["Cu", 1.048, 6.538, 3.045], ["Cu", 0.635, 10.885, 3.284], ["Cu", 4.427, 5.374, 3.284], ["Cu", 3.984, 9.712, 3.516], ["Cu", 0.192, 4.201, 3.516], ["Cu", 3.643, 3.064, 3.849], ["Cu", 7.436, 8.575, 3.849], ["Cu", 3.1, 7.435, 4.152], ["Cu", 6.893, 1.925, 4.152], ["Cu", 2.786, 0.648, 4.404], ["Cu", 6.578, 6.158, 4.404], ["Cu", 2.285, 5.161, 4.725], ["Cu", 6.077, 10.671, 4.725], ["Cu", 5.341, 8.243, 4.915], ["Cu", 1.549, 2.732, 4.915], ["Cu", 1.871, 9.395, 5.065], ["Cu", 5.663, 3.885, 5.065], ["Cu", 4.495, 6.008, 5.631], ["Cu", 0.702, 0.498, 5.631], ["Cu", 4.64, 1.581, 5.653], ["Cu", 0.847, 7.092, 5.653], ["Cu", 4.078, 9.967, 6.003], ["Cu", 0.285, 4.457, 6.003], ["Cu", 7.306, 9.274, 6.328], ["Cu", 3.513, 3.763, 6.328], ["Cu", 6.768, 2.256, 6.707], ["Cu", 2.976, 7.767, 6.707], ["Cu", 1.632, 2.335, 7.155], ["Cu", 5.425, 7.845, 7.155], ["Cu", 2.774, 0.276, 7.481], ["Cu", 6.567, 5.786, 7.481], ["Cu", 5.413, 0.261, 7.58], ["Cu", 1.62, 5.771, 7.58], ["Cu", 4.083, 5.781, 7.896], ["Cu", 0.291, 0.271, 7.896], ["Cu", 5.292, 3.679, 8.216], ["Cu", 1.5, 9.189, 8.216], ["Cu", 0.223, 3.829, 8.47], ["Cu", 4.016, 9.339, 8.47], ["Cu", 2.793, 3.814, 8.648], ["Cu", 6.585, 9.324, 8.648], ["Cu", 0.202, 7.23, 9.149], ["Cu", 3.995, 1.719, 9.149], ["Cu", 6.529, 1.79, 9.274], ["Cu", 2.736, 7.3, 9.273], ["Cu", 1.493, 1.771, 9.445], ["Cu", 5.285, 7.281, 9.445], ["Cu", 6.484, 5.218, 10.031], ["Cu", 2.691, 10.728, 10.031], ["Cu", 1.451, 5.28, 10.118], ["Cu", 5.243, 10.79, 10.118], ["Cu", 0.202, 10.759, 10.232], ["Cu", 3.994, 5.249, 10.232], ["Cu", 1.428, 8.707, 10.858], ["Cu", 5.22, 3.197, 10.858], ["Cu", 0.177, 3.241, 10.948], ["Cu", 3.969, 8.751, 10.948], ["Cu", 6.51, 8.728, 11.012], ["Cu", 2.718, 3.218, 11.012], ["Cu", 0.157, 6.691, 11.712], ["Cu", 3.95, 1.181, 11.712], ["Cu", 2.702, 6.719, 11.765], ["Cu", 6.494, 1.209, 11.765], ["Cu", 1.441, 1.187, 11.824], ["Cu", 5.234, 6.697, 11.824], ["Cu", 6.478, 4.663, 12.547], ["Cu", 2.686, 10.173, 12.547], ["Cu", 1.435, 4.684, 12.586], ["Cu", 5.227, 10.195, 12.586], ["Cu", 3.966, 4.664, 12.626], ["Cu", 0.174, 10.175, 12.626], ["Cu", 5.218, 2.635, 13.373], ["Cu", 1.425, 8.145, 13.373], ["Cu", 0.167, 2.651, 13.411], ["Cu", 3.96, 8.161, 13.411], ["Cu", 2.697, 2.639, 13.435], ["Cu", 6.49, 8.149, 13.435], ["Cu", 3.953, 0.609, 14.2], ["Cu", 0.161, 6.119, 14.2], ["Cu", 2.695, 6.127, 14.229], ["Cu", 6.488, 0.617, 14.229], ["Cu", 5.226, 6.119, 14.253], ["Cu", 1.433, 0.608, 14.253], ["Cu", 2.689, 9.602, 15.027], ["Cu", 6.481, 4.091, 15.027], ["Cu", 5.222, 9.605, 15.047], ["Cu", 1.429, 4.094, 15.047], ["Cu", 0.17, 9.6, 15.067], ["Cu", 3.963, 4.09, 15.067]], "upper_crystal": {"fills_the_heights_above_A": 15.458, "vectors_A": [[2.5284, 0.0, 0.0], [-1.2642, 5.5104, 0.0], [1.2642, -2.0302, 0.8203]], "atoms_A": [["Cu", 7.751, -1.419, 15.047]]}}, "notes_on_the_results": {"doubts": ["Fewer than two of the independent searches ended on a form that r²SCAN puts within 0.03 J/m² of this one, so a lower one may well exist.", "One or more candidates' relaxations gave no sound result."]}, "run_times": ["r²SCAN relaxation of the bulk, in our DFT code (1 atoms): 6 s on 16 vCPUs (AMD EPYC).", "search for the boundary's low forms, on the learned potentials NEP89, PET-MAD-XS and PET-MAD, 3 runs: 2,044 to 2,205 s each on 32 vCPUs (AMD EPYC).", "r²SCAN relaxation of a form of the boundary, in our DFT code, 5 runs (218 to 222 atoms): 39 to 86 s each on one H100.", "r²SCAN single points of the grains' perfect crystals, in our DFT code (1 atoms): 25 s on 16 vCPUs (AMD EPYC).", "r²SCAN single point of the bicrystal, in our DFT code (222 atoms): 157 s on one H100.", "r²SCAN single points of the grains' perfect crystals, in our DFT code (1 atoms): 18 s on one H100.", "PBEsol relaxation of the bulk, in our DFT code (1 atoms): 6 s on 16 vCPUs (AMD EPYC).", "PBEsol single point of the bicrystal, in our DFT code (222 atoms): 95 s on one H100.", "PBEsol single points of the grains' perfect crystals, in our DFT code (1 atoms): 23 s on one H100.", "RPBE relaxation of the bulk, in our DFT code (1 atoms): 6 s on 16 vCPUs (AMD EPYC).", "RPBE single point of the bicrystal, in our DFT code (222 atoms): 178 s on one H100.", "RPBE single points of the grains' perfect crystals, in our DFT code (1 atoms): 23 s on one H100.", "r²SCAN transmission in our DFT code (330 atoms): 180 s on one H100.", "PBEsol transmission in our DFT code (330 atoms): 152 s on one H100.", "LAK transmission in our DFT code (330 atoms): 218 s on one H100."]}